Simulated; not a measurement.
{"formula": "HfTi3O8", "space_group": "P-1", "property": "point defect", "of": {"defect": "Al on Hf's site"}, "method": {"name": "HSE06 supercell at one k-point, with the atoms held where r²SCAN left them after a search in PBEsol, and corrected for its size", "program": "VASP 6.6.1, with our DFT code for the band gap and the permittivities, and pydefect 0.10.1 for the correction", "known_error": "Only two deep acceptors' levels were checked, which were 0.06 and 0.13 eV deeper than measured."}, "notes": ["Charges from +1 to −1 were calculated, in a supercell of 96 atoms whose images lie 10.3 Å apart. There, at one mean-value k-point, away from Γ, VASP relaxed eight defect structures with PBEsol, and then, with r²SCAN, the best at each charge that the defect held. A relaxation stops, often at its first step in the second functional, once it is predicted to gain under 4 meV more in the first or 8 meV in the second, and that gain is counted. One that runs out of steps may have up to 50 meV left. The size correction (after Kumagai and Oba) uses a static permittivity of 20 to 37 by axis.", "VASP then ran HSE06 on four of the defect's structures and on the perfect cell, with the atoms held. Those are the states that were stable in r²SCAN or might become so, and the hybrid hasn't tested any other charge. The valence-band top is the perfect cell's highest level, moved by r²SCAN's step from its k-point to the true top, and the gap of 4.1 eV is HSE06's by our DFT code. These values leave out spin–orbit coupling, which hardly changes the ground state's gap.", "This Al has no valence electron left to give once the defect's charge is −1, so at +1 the further holes are on the host's atoms, some of which may have formed a new bond. Only the nearest neighbours are listed, so longer bonds may be left out.", "In such a compound of Ti, HSE06's gap may be too wide as well as too narrow, and the levels' depths err with it.", "The remaining notes are on the crystal's structure and ground state.", "The gap in r²SCAN is typically 20 to 30% too narrow, by our tests."], "caution": "Some of these results are doubtful; see the notes after them.", "values": {"host_band_gap_eV": 4.06, "stable_charges": [1, -1], "transition_levels": [{"charges": "+1/-1", "above_valence_band_eV": 1.43, "below_conduction_band_eV": 2.63}]}, "structure": {"cell": {"a": 4.891, "b": 5.16, "c": 9.853, "alpha": 91.16, "beta": 90.99, "gamma": 99.23}, "sites": [["Hf", "2i", 0.2148, 0.2923, 0.228], ["Ti", "2i", 0.2172, 0.2761, 0.7245], ["Ti", "2i", 0.2349, 0.7904, 0.5234], ["Ti", "2i", 0.2372, 0.7901, 0.0265], ["O", "2i", 0.0377, 0.0412, 0.3764], ["O", "2i", 0.0461, 0.0427, 0.8702], ["O", "2i", 0.0598, 0.5562, 0.3781], ["O", "2i", 0.0687, 0.5327, 0.881], ["O", "2i", 0.4231, 0.6312, 0.6524], ["O", "2i", 0.4411, 0.1368, 0.5934], ["O", "2i", 0.4409, 0.6567, 0.1605], ["O", "2i", 0.4441, 0.1448, 0.0863]], "relaxed_in": "r²SCAN", "starting_structure": "an ordered model of a disordered alloy, made by putting other elements into a structure from the Materials Project or the Crystallography Open Database and relaxing it with the learned potential PET-OMat"}, "ground_state": {"method": "r²SCAN", "program": "our DFT code", "energy_above_hull_meV_per_atom": 50, "magnetic_order": "none"}, "notes_on_the_results": {"notes": ["As the Fermi level rises through the gap, the defect's charge goes from +1 to −1. (+1/−1) lies 1.43 eV above the valence-band top and 2.63 eV below the conduction-band bottom. It takes more than one electron at once (negative U), and there the charge 0 lies 0.47 eV higher.", "Counting from the valence-band top, the study from r²SCAN's energies, in the same gap, has (+1/−1) at 1.20 eV.", "At a charge of −1, it has 6 O at 1.88 to 2.06 Å, where Hf had 7 O at 2.02 to 2.21 Å. At a charge of +1, it has 6 O at 1.85 to 1.95 Å, where Hf had 7 O at 2.02 to 2.21 Å, and lies 0.4 Å off the site, and one O atom has moved 1.0 Å off its site.", "At a charge of +1, HSE06 leaves a force of 1.0 eV/Å, net of any in the perfect cell, on an atom, so that state might gain up to some tenths of an eV by relaxing."]}, "run_times": {"this_property": ["Our DFT code, r²SCAN single point (24 atoms, 40 k-points): 13 s on 4 vCPUs (AMD EPYC).", "Our DFT code, HSE06 single point with band energies (24 atoms, 50 k-points, bands at 5 k-points): 3.5 min on 16 vCPUs (AMD EPYC).", "Our DFT code, r²SCAN single point with band energies (24 atoms, 96 k-points, bands at 4 k-points): 9 s on 16 vCPUs (AMD EPYC).", "Our DFT code, r²SCAN DFPT Γ-point phonons, permittivity and Born charges with their ground state (24 atoms, 64 k-points, 64-point k-mesh for the density and further k-points of its own for the field's response): 1.7 min on 16 vCPUs (AMD EPYC).", "pydefect, finite-size charge corrections, 19 runs: 2 to 4 s each on 4 vCPUs, summing to 49 s.", "Its runs, timed or not, include those on the perfect crystal, and the semilocal search for the defect's structures."]}}